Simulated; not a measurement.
{"formula": "Na2Ta4O11", "space_group": "R-3c", "property": "point defect", "of": {"defect": "O vacancy", "site": ["O", "36f", 0.0319, 0.2775, 0.5307]}, "method": {"name": "DD-RSH-CAM supercell at one k-point, with the atoms held where r²SCAN left them after a search in PBEsol, and corrected for its size", "program": "VASP 6.6.1, with our DFT code for the band gap and the permittivities, and pydefect 0.10.1 for the correction", "known_error": "Seven anion vacancies' levels were 0.2 eV from measured ones on average."}, "notes": ["The remaining notes are on the crystal's structure and ground state.", "In a wide-gap oxide of Ti, V, Nb, Ta, Mo or W, the gap in r²SCAN is typically 0 to 15% below the measured edge of absorption, by our tests.", "With spin–orbit coupling a gap in r²SCAN is usually too narrow, so it needn't be nearer the real one than the gap without."], "caution": "Some of these results are doubtful; see the notes after them.", "structure": {"cell": {"a": 6.212, "c": 36.685}, "sites": [["Na", "12c", 0, 0, 0.1655], ["Ta", "6b", 0, 0, 0], ["Ta", "18e", 0.3633, 0, 0.25], ["O", "12c", 0, 0, 0.0939], ["O", "18e", 0.752, 0, 0.25], ["O", "36f", 0.0319, 0.2775, 0.5307]], "relaxed_in": "r²SCAN", "starting_structure": "a measured one from the Crystallography Open Database"}, "values": {"host_band_gap_eV": 6.2, "stable_charges": [2, 1, 0], "further_charges_may_be_stable": true, "transition_levels": [{"charges": "+2/+1", "above_valence_band_eV": 5.01, "below_conduction_band_eV": 1.19}, {"charges": "+1/0", "above_valence_band_eV": 5.31, "below_conduction_band_eV": 0.9}]}, "ground_state": {"method": "r²SCAN", "program": "our DFT code", "energy_above_hull_meV_per_atom": 0, "magnetic_order": "none"}, "notes_on_the_results": {"notes": ["Charges from +2 to 0 were calculated, in a supercell of 102 atoms whose images lie 10.8 Å apart. There, at one mean-value k-point, away from Γ, VASP relaxed eight defect structures with PBEsol, and then, with r²SCAN, the best at each charge that the defect held. A relaxation stops, often at its first step in the second functional, once it is predicted to gain under 4 meV more in the first or 8 meV in the second, and that gain is counted. One that runs out of steps may have up to 50 meV left. The size correction (after Kumagai and Oba) uses a static permittivity of 43 to 75 by axis. Of three sites it is on the one that is lowest at a charge of +2, by 0.01 and 0.04 eV in PBEsol. Its other charges were started only there, and on another site its levels may differ.", "VASP then ran DD-RSH-CAM on three of the defect's structures and on the perfect cell, with the atoms held. Those are the states that were stable in r²SCAN or might become so, and the hybrid hasn't tested any other charge. The valence-band top is the perfect cell's highest level, moved by r²SCAN's step from its k-point to the true top, and the gap of 6.2 eV is DD-RSH-CAM's by our DFT code. These values leave out spin–orbit coupling, which narrows the ground state's gap by 0.13 eV. DD-RSH-CAM's share of exact exchange falls from 100% at short range to 21% at long range, which is the inverse of the crystal's electronic permittivity, and is half way between at 0.4 Å. Where a band edge is made of d levels whose shell isn't full, DD-RSH-CAM's gap can be far too wide: by 1 to 3 eV in the monoxides from MnO to NiO (Liu et al., 2020, J. Phys.: Condens. Matter 32, 015502). In our tests it is 0.7 eV too wide in TiO₂, whose shell is empty, and in LiCoO₂, whose cobalt has no moment, it is 6.5 eV where HSE06 gives 4.2.", "As the Fermi level rises through the gap, the defect's charge goes from +2 to +1, then 0. (+2/+1) lies 5.01 eV above the valence-band top and 1.19 eV below the conduction-band bottom. (+1/0) lies 5.31 eV above the valence-band top and 0.90 eV below the conduction-band bottom. No negative state was found to be stable in the gap.", "Counting from the valence-band top, the study from r²SCAN's energies, in HSE06's gap of 5.0 eV, has (+2/+1) at 4.12 eV; (+1/0) at 4.38 eV. That puts (+2/+1) 0.89 eV and (+1/0) 0.64 eV below HSE06's conduction-band bottom.", "At a charge of +2, its 2 nearest Ta (at first 1.97 Å away) move about 0.35 Å outwards. At a charge of +1, with one unpaired electron and 62% of the atoms' spin on two Ta, its 2 nearest Ta (at first 1.97 Å away) move about 0.15 Å outwards. At a charge of 0, its 2 nearest Ta (at first 1.97 Å away) move by under 0.05 Å on average.", "At a charge of +1, DD-RSH-CAM leaves a force of 0.7 eV/Å, net of any in the perfect cell, on an atom, so that state might gain up to some tenths of an eV by relaxing.", "No run was made at a negative charge, since the search stops where PBEsol shows no level of the defect's own for more electrons, so such a state isn't ruled out.", "The remaining notes are on the crystal's structure and ground state.", "The ground state's band edges weren't searched for again with spin–orbit coupling, so its gap with that may be too wide."]}, "run_times": {"this_property": ["Our DFT code, r²SCAN DFPT permittivity and Born charges with their ground state (34 atoms, 32 k-points, further k-points of its own for the field's response): 20 s on 16 vCPUs (AMD EPYC).", "Our DFT code, RPA@r²SCAN dielectric matrix at one q-point with its ground state (34 atoms, 4 k-points, 1,705 empty bands, 150 eV screening cutoff): 1.8 min on 16 vCPUs (Intel Xeon).", "Our DFT code, DD-RSH-CAM single point (34 atoms, 16 k-points): 38 s on 16 vCPUs (AMD EPYC).", "Our DFT code, r²SCAN single point (34 atoms, 32 k-points): 26 s on 4 vCPUs (Intel Xeon).", "Our DFT code, HSE06 single point (34 atoms, 16 k-points): 34 s on 16 vCPUs (AMD EPYC).", "Our DFT code, r²SCAN single point with band energies (34 atoms, 50 k-points, bands at 4 k-points): 13 s on 4 vCPUs (AMD EPYC).", "Our DFT code, r²SCAN DFPT Γ-point phonons, permittivity and Born charges with their ground state (34 atoms, 32 k-points, further k-points of its own for the field's response): 93 s on 16 vCPUs (AMD EPYC).", "pydefect, finite-size charge corrections, 10 runs: 2 to 4 s each on 4 vCPUs, summing to 26 s.", "Its runs, timed or not, include those on the perfect crystal, and the semilocal search for the defect's structures."]}}